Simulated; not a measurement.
{"formula": "BaAgCr2O8", "space_group": "P-1", "property": "Bader charges", "method": {"name": "r²SCAN, with Bader's analysis of the density", "program": "our DFT code", "known_error": "In our tests on over 100 crystals, our DFT code's and VASP's mean charges of an element differed by 0.01 e in the median, and by about 0.3 e at most, in perchlorates, where our DFT code's match a calculation with all the electrons."}, "notes": ["Sites are numbered by element in the order of the structure's list, and are given only where an element's atoms differ by 0.05 e or more.", "A Bader charge is not an oxidation state: in a salt it's usually smaller, and in an alloy it also counts how the atoms share the space.", "Our own script averages the atoms' charges, and gives any maximum of the density on a bond between two like atoms of a non-metal or metalloid to those atoms.", "The remaining notes are on the crystal's structure and ground state.", "r²SCAN can choose the wrong magnetic order, or give one to a crystal that really has none."], "caution": "The crystal's structure or ground state is in some doubt; see the notes after the results.", "values": {"mean_charges_e": {"Ag": 1.19, "Ba": 1.69, "Cr": 2.15, "O": -0.9}, "charges_of_unlike_sites_e": {"O1": -0.94, "O2": -0.89, "O3": -0.91, "O4": -0.86, "O5": -0.85, "O6": -0.91, "O7": -0.89, "O8": -0.94}, "mean_basin_volumes_Å3": {"Ag": 14.8, "Ba": 23.7, "Cr": 7.1, "O": 14.6}}, "structure": {"cell": {"a": 5.26, "b": 7.862, "c": 8.714, "alpha": 78.79, "beta": 89.88, "gamma": 74.33}, "sites": [["Ag", "2i", 0.2492, 0.5008, 0.7497], ["Ba", "1a", 0, 0, 0], ["Ba", "1f", 0.5, 0, 0.5], ["Cr", "2i", 0.1078, 0.7447, 0.3763], ["Cr", "2i", 0.393, 0.2558, 0.1235], ["O", "2i", 0.0091, 0.9655, 0.3408], ["O", "2i", 0.1621, 0.3271, 0.6094], ["O", "2i", 0.2007, 0.3207, 0.9597], ["O", "2i", 0.2296, 0.312, 0.2717], ["O", "2i", 0.2712, 0.6895, 0.228], ["O", "2i", 0.3009, 0.6787, 0.5399], ["O", "2i", 0.3383, 0.671, 0.8931], ["O", "2i", 0.4927, 0.035, 0.1599]], "relaxed_in": "r²SCAN", "starting_structure": "a calculated one from the Alexandria database"}, "ground_state": {"method": "r²SCAN", "program": "our DFT code", "energy_above_hull_meV_per_atom": 56, "magnetic_order": "antiferromagnetic"}, "notes_on_the_results": {"notes": ["The remaining notes are on the crystal's structure and ground state.", "The crystal's relaxation began in space group R-3 with 12 atoms in the primitive cell, and didn't keep that symmetry.", "Against the structure on which the magnetic orders were first compared, the lowest one's relaxation strains the crystal by up to 5.2% and shifts atoms by up to 0.17 Å.", "Without a U, the gap in r²SCAN of a compound with moments on an open d shell can be several times too narrow."]}, "run_times": {"this_property": ["Our DFT code, r²SCAN single point with Bader charges (48 atoms, 400 k-points, spin-polarised): 25 min on 32 vCPUs (AMD EPYC)."]}}